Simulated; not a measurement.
{"kind": "a ferroelectric domain wall's energy and its barrier to moving", "material": "ZnS", "phase": "wurtzite (P6₃mc), whose non-polar parent has flat hexagonal layers. That phase is assumed, and needn't be the stable one, nor switch in practice", "condition": "on its own relaxed lattice", "wall": "180° wall on (10-10), the zigzag inversion boundary IDB*", "method": "Plane-wave PAW DFT at 0 K, with no applied field and no zero-point energy, in our DFT code, whose builds are named with the runs below. The main method is r²SCAN+rVV10, on whose forces the structures were relaxed. The periodic cell has 36 sites and two walls, and is 30 Å long. Its first two vectors are the single domain's, and its third was free. The two domains were joined at a plane and relaxed, from 3 starts. The learned potential PET-MAD then relaxed 15 shaken or shifted copies of one wall, and found no other low form that passed our tests. The step is a climbing elastic band of 7 images, on which one wall moves by 3.28 Å to its next like place, everywhere at once. PET-MAD relaxed 4 starting paths, and DFT 1 of them, with steps that the potential proposed. All that was done again in r²SCAN and PBEsol, each from its own relaxed crystal. The values in LDA and HSE06 are single points on the main method's structures, stretched to each one's own lattice, which tend to agree better than separate relaxations would. Our DFT code's energies are on a 3×5×1 k-mesh through Γ, where the relaxations had it shifted, at a cutoff of 360 eV (300 in HSE06). Its search for lower electronic states was on for each of those points, which were closed shells, without spin. A real wall moves far more easily, by small nuclei and with the help of heat.", "numerical_checks": "In a few early wurtzites and PbTiO₃, VASP's wall energies and barriers on the same structures lay within 3% of these. In 19 walls a search three times as wide changed no energy by over 0.1%, and lowered no barrier by over 3.4 mJ/m² (7%). In short cells of 17 wurtzites and PbTiO₃ the RPA's wall energies lay 3 to 14% over r²SCAN's, and its barriers within 9%. In AgI, CuI and CuBr its energies were 25 to 290% higher, and its barriers up to 41%. In nine fluorites its energies lay within 3%, but for the Pbca wall's, which were about 10 mJ/m² (35 to 71%) lower, and its barriers were up to 54% higher. In longer cells GaN's values moved by under 1%, and the energy and barrier of PbTiO₃'s 90° wall by 1.5 and 11%.", "series": ["Domain walls in ZnS, on its own relaxed lattice, changing the wall", "The 180° wall on (10-10), the zigzag inversion boundary IDB*, in bulk ZnS that is strained across its polar axis, changing the biaxial strain", "The 180° wall on (10-10), the zigzag inversion boundary IDB*, in crystals of the wurtzite family on their own lattices, changing the crystal"], "lab_check": "No measured barrier or binding energy was found, nor any directly measured wall energy, so those are unchecked. The main method met five of six marks on walls' structure and gap, which were set beforehand. At GaN's (10-10) wall one domain's Ga layers lie 7.5 pm along c from the other's N layers, against a measured 8 ± 1 (7% less), and the wall expands by 4.7 pm, against 0 ± 4, which is the miss (1.7% of the planes' spacing; Labat et al., doi:10.1021/acsnano.5b03857). That plane is lower than (11-20), as is seen. The gap there is unchanged within 0.4%, where luminescence suggests a fall of 0.55% (arXiv:1607.04036). That met its mark only barely, so small changes of a gap shouldn't be trusted. In GaN with 31% Sc, the steps between facing columns are 2% larger for the metals, and 15% smaller for N, than those imaged in a film that its authors modelled at that share (arXiv:2312.08645).", "wall_energy_mJ_per_m2": {"r²SCAN+rVV10": 170.7, "r²SCAN": 154.7, "PBEsol": 155.4, "LDA": 178.7, "HSE06": 138.1}, "barrier_to_one_step_mJ_per_m2": {"r²SCAN+rVV10": 250.1, "r²SCAN": 244.1, "PBEsol": 255.2, "LDA": 277.2, "HSE06": 235.1}, "agreement": "The methods agree on the sign of the wall's energy, and span 23% of the largest value. The methods agree on the sign of the barrier, and span 15% of the largest value.", "frame": "The wall lies in the xy plane, with the domain A above it and B below, and a step moves it upwards, so that B grows. From the non-polar parent, A's cations are shifted against its anions towards +x, and B's towards −x, and at a 90° wall both towards +z as well. A row is a line of atoms along x.", "in_r²SCAN+rVV10": {"single_domain": {"lattice_Å": {"a": 3.791, "c": 6.226}, "change_of_polarisation_as_the_wall_passes_by_Berry_phases_µC_per_cm2": 128.5}, "expansion_across_the_wall_pm": 7, "offset_of_A's_cation_lattice_from_B's_along_x_and_y_pm": [108, 0], "rows_across_the_wall": {"columns": "element, height above the wall (Å), shift along x (Å) from the middle of its three anions in the basal plane and the two along c", "rows": ["Zn -5.5 -0.782", "Zn -4.4 -0.791", "Zn -2.2 -0.772", "Zn -1.1 -0.686", "Zn 1.1 0.686", "Zn 2.2 0.772", "Zn 4.4 0.791", "Zn 5.5 0.782", "Zn 7.7 0.785"]}, "bonds_and_charges": {"about": "An ion's neighbours are the counter-ions within 1.27 times the mean of its three shortest bonds.", "in_a_domain": {"Zn": {"ions_by_number_of_neighbours": {"4": 2}, "shortest_mean_longest_bond_Å": [2.325, 2.326, 2.329], "least_and_most_Bader_charge": [0.97, 0.97]}, "S": {"least_and_most_Bader_charge": [-0.97, -0.97]}}, "within_2.9_Å_of_the_wall": {"Zn": {"ions_by_number_of_neighbours": {"4": 4}, "shortest_mean_longest_bond_Å": [2.304, 2.323, 2.353], "least_and_most_Bader_charge": [0.97, 0.98]}, "S": {"least_and_most_Bader_charge": [-0.98, -0.97]}}, "the_same_at_the_top_of_the_step": {"Zn": {"ions_by_number_of_neighbours": {"3": 1, "4": 2}, "shortest_mean_longest_bond_Å": [2.266, 2.306, 2.402], "least_and_most_Bader_charge": [0.98, 0.98]}, "S": {"least_and_most_Bader_charge": [-1.03, -0.96]}}}, "step": {"wall's_area_in_the_cell_Å2": 23.6, "images'_energies_meV": [0, 93, 286, 368, 269, 368, 287, 93, 0], "share_of_the_step's_dipole_by_formal_charges": [0.0, 0.07, 0.18, 0.31, 0.5, 0.69, 0.81, 0.93, 1.0], "furthest_move": "Zn, by 1.04 Å", "order": "The cell's 2 moving rows go one after another.", "field_that_would_tilt_every_image_below_the_start_to_first_order_MV_per_cm": 25.0}}, "in_r²SCAN": {"lattice_Å": {"a": 3.807, "c": 6.247}, "change_of_polarisation_as_the_wall_passes_by_Berry_phases_µC_per_cm2": 127.2}, "in_PBEsol": {"lattice_Å": {"a": 3.782, "c": 6.208}, "change_of_polarisation_as_the_wall_passes_by_Berry_phases_µC_per_cm2": 129.0}, "beyond_DFT": {"about": "Single points in a shorter cell, of 20 atoms, on the main method's structures and lattice. The RPA is on r²SCAN's orbitals, at 570 eV with a screening cutoff of 400 eV, and its convergence wasn't tested. Our DFT code warned of large_rpa_mesh_correction.", "wall_energy_and_barrier_mJ_per_m2": {"RPA": [169, 244], "r²SCAN": [159, 247]}}, "band_edges": {"about": "On the k-mesh, with the potentials lined up in the middles of the domains.", "r²SCAN+rVV10": {"gap_of_a_single_domain_eV": 2.781, "gap_of_the_cell_with_walls_eV": 2.814, "shifts_of_its_valence_and_conduction_edges_eV": [0.0, 0.03]}, "HSE06": {"gap_of_a_single_domain_eV": 3.35, "gap_of_the_cell_with_walls_eV": 3.391, "shifts_of_its_valence_and_conduction_edges_eV": [-0.01, 0.03]}}, "structure_in_r²SCAN+rVV10": {"about": "The atoms within 5.5 Å of the plane where the domains were joined, in Å.", "cell": [[6.226, 0.0, 0.0], [0.0, 3.791, 0.0], [0.0, 1.898, 29.7]], "atoms": ["Zn -0.557 1.896 -5.488", "Zn 2.550 0.000 -4.427", "S 0.224 0.000 -4.392", "Zn -0.550 0.000 -2.190", "S 3.351 0.000 -2.240", "Zn 2.556 1.896 -1.200", "S 0.205 1.896 -1.115", "Zn 0.521 1.896 1.214", "S 2.871 1.896 1.130", "Zn 3.626 3.792 2.206", "S -0.275 3.792 2.254", "Zn 0.527 3.792 4.440", "S 2.852 3.792 4.409"]}, "run_times": ["r²SCAN+rVV10 relaxation of the unit cell in our DFT code, with starts or steps proposed by the learned potential PET-MAD, and its Berry phases (4 atoms): 22 s on 8 vCPUs (AMD EPYC).", "r²SCAN+rVV10 relaxations and elastic bands of a clean wall in our DFT code, with starts or steps proposed by the learned potential PET-MAD, 2 runs (20 to 36 atoms): 88 to 150 s each on 16 vCPUs (AMD EPYC).", "r²SCAN+rVV10 single points in our DFT code, with a search for lower electronic states (36 atoms): 15 s on 16 vCPUs (AMD EPYC).", "LDA relaxation of the unit cell in our DFT code, with starts or steps proposed by the learned potential PET-MAD, and its Berry phases (4 atoms): 22 s on 8 vCPUs (AMD EPYC).", "LDA single points in our DFT code, with a search for lower electronic states (36 atoms): 10 s on 16 vCPUs (AMD EPYC).", "HSE06 relaxation of the unit cell in our DFT code, with starts or steps proposed by the learned potential PET-MAD (4 atoms): 25 s on 8 vCPUs (AMD EPYC).", "HSE06 single points in our DFT code, with a search for lower electronic states (36 atoms): 15 s on one H200.", "r²SCAN relaxation of the unit cell in our DFT code, with starts or steps proposed by the learned potential PET-MAD, and its Berry phases (4 atoms): 24 s on 8 vCPUs (AMD EPYC).", "r²SCAN relaxations and elastic bands of a clean wall in our DFT code, with starts or steps proposed by the learned potential PET-MAD (36 atoms): 144 s on 16 vCPUs (AMD EPYC).", "r²SCAN single points in our DFT code, with a search for lower electronic states (36 atoms): 14 s on 16 vCPUs (AMD EPYC).", "PBEsol relaxation of the unit cell in our DFT code, with starts or steps proposed by the learned potential PET-MAD, and its Berry phases (4 atoms): 19 s on 8 vCPUs (AMD EPYC).", "PBEsol relaxations and elastic bands of a clean wall in our DFT code, with starts or steps proposed by the learned potential PET-MAD (36 atoms): 188 s on 16 vCPUs (AMD EPYC).", "PBEsol single points in our DFT code, with a search for lower electronic states (36 atoms): 13 s on 16 vCPUs (AMD EPYC).", "single point with r²SCAN, then the RPA, in our DFT code, 3 runs (20 atoms): 27 to 30 s each on one H200."]}